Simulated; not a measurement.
{"formula": "ScTiGe4", "space_group": "Amm2", "property": "orbital make-up of the electronic states", "method": {"name": "r²SCAN, with Löwdin's projections of the states", "program": "our DFT code", "known_error": "In our tests on 61 crystals, our DFT code and VASP agreed within 0.05 eV on a centre and 1 point on a share nine times in ten, but another choice of orbitals often changes a share by 10 to 60% of itself, and typically moves a centre by 0.1 eV, or by 0.3 for an early metal's d and 0.7 for a metal's p."}, "notes": ["Our DFT code projects the states on free atoms' orbitals, made orthogonal by Löwdin's method, and our own script averages over energy, so counts and shares are approximate.", "A shell's centre is the mean energy of the middle 80% of its filled states, over all its element's atoms, and its marks are the means around their 10% and 90% points. Its count includes its share of the bonds, so a formally empty shell has one too.", "Energies are from the Fermi level, and states are counted down to −17 eV. A shell may have gaps between its marks, so its centre is a mean and needn't be a level. Weight in a distant band can pull a mark far out, and the centre too.", "Densities of states are of both spins, and are converged to about 5%, except beside narrow peaks and in dips. Those at the Fermi level are averaged over about 0.1 eV, so beside a steep edge they take in its tail.", "The rest of the states lies in shells that aren't named, such as most elements' outer s, or in no orbital, as between the atoms. Most metals' empty p shells aren't projected on, so their neighbours' counts and shares take in part of that weight.", "The d shell of Sc is wide enough to take in part of the neighbours' states, so its weight in the filled states and at the Fermi level can be too high."], "structure": {"cell": {"a": 3.724, "b": 3.745, "c": 14.79}, "sites": [["Sc", "2a", 0, 0, 0], ["Ti", "2b", 0.5, 0, 0.2095], ["Ge", "2a", 0, 0, 0.35], ["Ge", "2a", 0, 0, 0.6684], ["Ge", "2b", 0.5, 0, 0.5528], ["Ge", "2b", 0.5, 0, 0.8495]], "relaxed_in": "r²SCAN", "starting_structure": "a calculated one, made by putting other elements into a structure from the Materials Project or the Crystallography Open Database and relaxing it with the learned potential PET-OMat"}, "values": {"filled_shells": {"Sc 3d": {"electrons_per_atom": 2.0, "centre_eV": -2.12, "lower_mark_eV": -7.1, "upper_mark_eV": -0.4}, "Ti 3d": {"electrons_per_atom": 3.0, "centre_eV": -1.9, "lower_mark_eV": -5.8, "upper_mark_eV": -0.4}, "Ge 4s": {"electrons_per_atom": 1.4, "centre_eV": -8.65, "lower_mark_eV": -11.8, "upper_mark_eV": -3.5}, "Ge 4p": {"electrons_per_atom": 2.8, "centre_eV": -3.54, "lower_mark_eV": -8.9, "upper_mark_eV": -1.1}}, "states_at_the_fermi_level_per_eV_per_atom": 0.3, "mean_states_per_eV_per_atom_in_ranges_from_the_fermi_level": {"−1.5 to 0 eV": 0.49, "−0.3 to 0 eV": 0.33, "0 to 0.3 eV": 0.32, "0 to 1.5 eV": 0.45}, "shares_at_the_fermi_level_percent": {"Ti 3d": 35, "Ge 4p": 33, "Sc 3d": 25, "Ge 4s": 4, "the rest": 3}, "states_at_the_fermi_level_per_eV_per_atom_of_its_element": {"Sc 3d": 0.45, "Ti 3d": 0.64, "Ge 4s": 0.019, "Ge 4p": 0.15}}, "ground_state": {"method": "r²SCAN", "program": "our DFT code", "energy_above_hull_meV_per_atom": 36, "magnetic_order": "none"}, "notes_on_the_results": {"notes": ["Within 1.5 eV of the Fermi level the density of states, per eV and atom and averaged over about 0.1 eV, is highest (0.78) at the upper end of that range. Within 1.5 eV of the Fermi level it is lowest (0.18) at +0.50 eV."]}, "run_times": {"this_property": ["Our DFT code, r²SCAN single point with density of states (6 atoms, 10×10×10 k-mesh, 18×18×18 k-mesh for the density of states): 44 s on 16 vCPUs (AMD EPYC)."]}}